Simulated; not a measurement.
{"formula": "Ca(SCN)2·4H2O", "space_group": "P3_221", "property": "Raman spectrum", "method": {"name": "harmonic modes at Γ, from force constants by displacements in r²SCAN+rVV10, and Born charges and Raman tensors by perturbation theory in r²SCAN, with Placzek's formula for a powder's areas at 532 nm and 300 K, off resonance", "program": "The DFT code, with our own scripts for the modes, their symmetries and their areas", "known_error": "In our tests on 40 insulators, half of 110 measured Raman lines were met within 1.4%, and nine in ten within 7%; the line of largest area was the one that is measured strongest in 8 of 10 crystals (whose spectra we took from memory), and no efficiency was set against a measured one."}, "notes": ["Strongest means of largest area. Widths aren't calculated, and a narrow line may stand taller.", "Only a few kinds of bond are examined in naming a mode's motion, so it may also stretch others.", "Stability away from Γ wasn't calculated.", "The remaining notes are on the crystal's structure and ground state.", "The gap in r²SCAN+rVV10 is typically 20 to 30% too narrow, by our tests."], "caution": "Some of these results are doubtful; see the notes after them.", "values": {"lines_allowed_by_symmetry": 84, "strongest_line_cm-1": 124, "strongest_line_percent_of_area": 7, "strongest_line_efficiency_1e-9_per_cm_per_sr": 70, "total_efficiency_1e-9_per_cm_per_sr": 970, "lines": [{"frequency_cm-1": 67, "symmetry": "A1", "area_percent_of_strongest": 2, "kinetic_energy_and_motion": "S 34%, O 23%, Ca 18%"}, {"frequency_cm-1": 72, "symmetry": "E", "area_percent_of_strongest": 5, "kinetic_energy_and_motion": "O 26%, S 26%, Ca 21%"}, {"frequency_cm-1": 79, "symmetry": "A1", "area_percent_of_strongest": 35, "kinetic_energy_and_motion": "S 61%, O 24%; shifts SCN groups"}, {"frequency_cm-1": 82, "symmetry": "E", "area_percent_of_strongest": 44, "kinetic_energy_and_motion": "S 55%, O 20%"}, {"frequency_cm-1": 90, "symmetry": "E", "area_percent_of_strongest": 22, "kinetic_energy_and_motion": "S 50%, N 23%; shifts SCN groups"}, {"frequency_cm-1": 94, "symmetry": "E", "area_percent_of_strongest": 5, "kinetic_energy_and_motion": "S 49%, N 20%; shifts SCN groups"}, {"frequency_cm-1": 106, "symmetry": "A1", "area_percent_of_strongest": 45, "kinetic_energy_and_motion": "N 40%, O 30%"}, {"frequency_cm-1": 108, "symmetry": "E", "area_percent_of_strongest": 50, "kinetic_energy_and_motion": "S 57%; shifts SCN groups"}, {"frequency_cm-1": 112, "symmetry": "A1", "area_percent_of_strongest": 12, "kinetic_energy_and_motion": "S 72%, O 18%; shifts SCN groups"}, {"frequency_cm-1": 116, "symmetry": "E", "area_percent_of_strongest": 12, "kinetic_energy_and_motion": "S 30%, N 26%, O 26%"}, {"frequency_cm-1": 120, "symmetry": "E", "area_percent_of_strongest": 1, "kinetic_energy_and_motion": "O 52%, N 21%, S 17%"}, {"frequency_cm-1": 124, "symmetry": "E", "area_percent_of_strongest": 100, "kinetic_energy_and_motion": "S 34%, O 23%, N 21%"}, {"frequency_cm-1": 135, "symmetry": "E", "area_percent_of_strongest": 39, "kinetic_energy_and_motion": "O 49%, N 28%"}, {"frequency_cm-1": 137, "symmetry": "E", "area_percent_of_strongest": 2, "kinetic_energy_and_motion": "O 41%, S 24%, N 19%"}, {"frequency_cm-1": 138, "symmetry": "A1", "area_percent_of_strongest": 17, "kinetic_energy_and_motion": "O 41%, N 23%, S 18%"}, {"frequency_cm-1": 149, "symmetry": "E", "area_percent_of_strongest": 78, "kinetic_energy_and_motion": "O 43%, N 29%"}, {"frequency_cm-1": 156, "symmetry": "A1", "area_percent_of_strongest": 14, "kinetic_energy_and_motion": "O 70%; shifts H₂O groups"}, {"frequency_cm-1": 162, "symmetry": "E", "area_percent_of_strongest": 23, "kinetic_energy_and_motion": "O 43%, N 31%"}, {"frequency_cm-1": 165, "symmetry": "E", "area_percent_of_strongest": 7, "kinetic_energy_and_motion": "O 68%; shifts H₂O groups"}, {"frequency_cm-1": 186, "symmetry": "E", "area_percent_of_strongest": 23, "kinetic_energy_and_motion": "O 46%, N 21%, S 17%"}, {"frequency_cm-1": 190, "symmetry": "A1", "area_percent_of_strongest": 48, "kinetic_energy_and_motion": "N 60%, C 17%, O 17%"}, {"frequency_cm-1": 193, "symmetry": "E", "area_percent_of_strongest": 11, "kinetic_energy_and_motion": "O 52%, N 22%; shifts H₂O groups"}, {"frequency_cm-1": 197, "symmetry": "E", "area_percent_of_strongest": 13, "kinetic_energy_and_motion": "O 61%; shifts H₂O groups"}, {"frequency_cm-1": 200, "symmetry": "A1", "area_percent_of_strongest": "<1", "kinetic_energy_and_motion": "O 72%; shifts H₂O groups"}, {"frequency_cm-1": 204, "symmetry": "E", "area_percent_of_strongest": 3, "kinetic_energy_and_motion": "O 52%, S 19%; shifts H₂O groups"}, {"frequency_cm-1": 211, "symmetry": "E", "area_percent_of_strongest": 4, "kinetic_energy_and_motion": "O 42%, Ca 24%, N 18%"}, {"frequency_cm-1": 224, "symmetry": "E", "area_percent_of_strongest": 3, "kinetic_energy_and_motion": "O 48%, Ca 17%; shifts H₂O groups"}, {"frequency_cm-1": 228, "symmetry": "A1", "area_percent_of_strongest": 12, "kinetic_energy_and_motion": "O 41%, N 21%"}, {"frequency_cm-1": 234, "symmetry": "A1", "area_percent_of_strongest": 2, "kinetic_energy_and_motion": "O 37%, Ca 34%"}, {"frequency_cm-1": 237, "symmetry": "E", "area_percent_of_strongest": 2, "kinetic_energy_and_motion": "O 43%, Ca 28%"}, {"frequency_cm-1": 253, "symmetry": "E", "area_percent_of_strongest": "<1", "kinetic_energy_and_motion": "O 63%; shifts H₂O groups"}, {"frequency_cm-1": 271, "symmetry": "A1", "area_percent_of_strongest": 4, "kinetic_energy_and_motion": "O 76%; shifts H₂O groups"}, {"frequency_cm-1": 294, "symmetry": "E", "area_percent_of_strongest": "<1", "kinetic_energy_and_motion": "O 63%, Ca 20%; shifts H₂O groups"}, {"frequency_cm-1": 304, "symmetry": "A1", "area_percent_of_strongest": "<1", "kinetic_energy_and_motion": "O 75%; shifts H₂O groups"}, {"frequency_cm-1": 305, "symmetry": "E", "area_percent_of_strongest": 2, "kinetic_energy_and_motion": "O 67%, Ca 22%; shifts H₂O groups"}, {"frequency_cm-1": 322, "symmetry": "E", "area_percent_of_strongest": 7, "kinetic_energy_and_motion": "O 65%, Ca 24%; shifts H₂O groups"}, {"frequency_cm-1": 417, "symmetry": "E", "area_percent_of_strongest": 2, "kinetic_energy_and_motion": "H 87%; turns H₂O groups"}, {"frequency_cm-1": 418, "symmetry": "A1", "area_percent_of_strongest": 3, "kinetic_energy_and_motion": "H 88%; turns H₂O groups"}, {"frequency_cm-1": 420, "symmetry": "E", "area_percent_of_strongest": 4, "kinetic_energy_and_motion": "H 83%; turns H₂O groups"}, {"frequency_cm-1": 449, "symmetry": "E", "area_percent_of_strongest": 4, "kinetic_energy_and_motion": "H 68%, C 21%; turns H₂O groups"}, {"frequency_cm-1": 457, "symmetry": "A1", "area_percent_of_strongest": 2, "kinetic_energy_and_motion": "C 59%, N 19%, H 18%; bends SCN groups"}, {"frequency_cm-1": 460, "symmetry": "A1", "area_percent_of_strongest": 2, "kinetic_energy_and_motion": "H 52%, C 32%"}, {"frequency_cm-1": 464, "symmetry": "E", "area_percent_of_strongest": 2, "kinetic_energy_and_motion": "C 56%, H 22%, N 15%; bends SCN groups"}, {"frequency_cm-1": 466, "symmetry": "E", "area_percent_of_strongest": 7, "kinetic_energy_and_motion": "C 62%, N 16%, H 15%; bends SCN groups"}, {"frequency_cm-1": 471, "symmetry": "E", "area_percent_of_strongest": 2, "kinetic_energy_and_motion": "C 64%, N 18%; bends SCN groups"}, {"frequency_cm-1": 477, "symmetry": "A1", "area_percent_of_strongest": "<1", "kinetic_energy_and_motion": "H 50%, C 32%"}, {"frequency_cm-1": 483, "symmetry": "E", "area_percent_of_strongest": "<1", "kinetic_energy_and_motion": "C 43%, H 36%; bends SCN groups"}, {"frequency_cm-1": 496, "symmetry": "E", "area_percent_of_strongest": 14, "kinetic_energy_and_motion": "H 76%; turns H₂O groups"}, {"frequency_cm-1": 518, "symmetry": "E", "area_percent_of_strongest": 3, "kinetic_energy_and_motion": "H 82%; turns H₂O groups"}, {"frequency_cm-1": 541, "symmetry": "A1", "area_percent_of_strongest": 1, "kinetic_energy_and_motion": "H 81%; turns H₂O groups"}, {"frequency_cm-1": 545, "symmetry": "E", "area_percent_of_strongest": 11, "kinetic_energy_and_motion": "H 81%; turns H₂O groups"}, {"frequency_cm-1": 564, "symmetry": "E", "area_percent_of_strongest": 4, "kinetic_energy_and_motion": "H 89%; turns H₂O groups"}, {"frequency_cm-1": 578, "symmetry": "A1", "area_percent_of_strongest": 16, "kinetic_energy_and_motion": "H 82%; turns H₂O groups"}, {"frequency_cm-1": 606, "symmetry": "E", "area_percent_of_strongest": 4, "kinetic_energy_and_motion": "H 91%; turns H₂O groups"}, {"frequency_cm-1": 625, "symmetry": "E", "area_percent_of_strongest": 1, "kinetic_energy_and_motion": "H 96%; turns H₂O groups"}, {"frequency_cm-1": 637, "symmetry": "E", "area_percent_of_strongest": 8, "kinetic_energy_and_motion": "H 95%; turns H₂O groups"}, {"frequency_cm-1": 638, "symmetry": "A1", "area_percent_of_strongest": 7, "kinetic_energy_and_motion": "H 97%; turns H₂O groups"}, {"frequency_cm-1": 680, "symmetry": "E", "area_percent_of_strongest": 6, "kinetic_energy_and_motion": "H 92%; turns H₂O groups"}, {"frequency_cm-1": 694, "symmetry": "A1", "area_percent_of_strongest": 4, "kinetic_energy_and_motion": "H 89%; turns H₂O groups"}, {"frequency_cm-1": 707, "symmetry": "E", "area_percent_of_strongest": "<1", "kinetic_energy_and_motion": "H 91%; turns H₂O groups"}, {"frequency_cm-1": 797, "symmetry": "E", "area_percent_of_strongest": "<1", "kinetic_energy_and_motion": "S 40%, N 38%, C 21%; stretches C–S"}, {"frequency_cm-1": 798, "symmetry": "E", "area_percent_of_strongest": "<1", "kinetic_energy_and_motion": "S 40%, N 38%, C 21%; stretches C–S"}, {"frequency_cm-1": 800, "symmetry": "A1", "area_percent_of_strongest": 26, "kinetic_energy_and_motion": "S 40%, N 38%, C 21%; stretches C–S"}, {"frequency_cm-1": 1612, "symmetry": "E", "area_percent_of_strongest": 1, "kinetic_energy_and_motion": "H 93%; bends H₂O groups"}, {"frequency_cm-1": 1615, "symmetry": "A1", "area_percent_of_strongest": 2, "kinetic_energy_and_motion": "H 93%; bends H₂O groups"}, {"frequency_cm-1": 1619, "symmetry": "E", "area_percent_of_strongest": "<1", "kinetic_energy_and_motion": "H 93%; bends H₂O groups"}, {"frequency_cm-1": 1630, "symmetry": "E", "area_percent_of_strongest": 6, "kinetic_energy_and_motion": "H 93%; bends H₂O groups"}, {"frequency_cm-1": 1633, "symmetry": "E", "area_percent_of_strongest": "<1", "kinetic_energy_and_motion": "H 93%; bends H₂O groups"}, {"frequency_cm-1": 1636, "symmetry": "A1", "area_percent_of_strongest": 3, "kinetic_energy_and_motion": "H 93%; bends H₂O groups"}, {"frequency_cm-1": 2159, "symmetry": "A1", "area_percent_of_strongest": 74, "kinetic_energy_and_motion": "C 60%, N 40%; stretches C–N"}, {"frequency_cm-1": 2160, "symmetry": "E", "area_percent_of_strongest": 56, "kinetic_energy_and_motion": "C 60%, N 40%; stretches C–N"}, {"frequency_cm-1": 2164, "symmetry": "E", "area_percent_of_strongest": 43, "kinetic_energy_and_motion": "C 60%, N 40%; stretches C–N"}, {"frequency_cm-1": 3484, "symmetry": "E", "area_percent_of_strongest": 33, "kinetic_energy_and_motion": "H 95%; stretches O–H"}, {"frequency_cm-1": 3484, "symmetry": "A1", "area_percent_of_strongest": 36, "kinetic_energy_and_motion": "H 95%; stretches O–H"}, {"frequency_cm-1": 3486, "symmetry": "E", "area_percent_of_strongest": 14, "kinetic_energy_and_motion": "H 95%; stretches O–H"}, {"frequency_cm-1": 3514, "symmetry": "E", "area_percent_of_strongest": 27, "kinetic_energy_and_motion": "H 96%; stretches O–H symmetrically"}, {"frequency_cm-1": 3524, "symmetry": "A1", "area_percent_of_strongest": 93, "kinetic_energy_and_motion": "H 95%; stretches O–H"}, {"frequency_cm-1": 3524, "symmetry": "E", "area_percent_of_strongest": 37, "kinetic_energy_and_motion": "H 95%; stretches O–H"}, {"frequency_cm-1": 3574, "symmetry": "E", "area_percent_of_strongest": 22, "kinetic_energy_and_motion": "H 93%; stretches O–H antisymmetrically"}, {"frequency_cm-1": 3576, "symmetry": "A1", "area_percent_of_strongest": 37, "kinetic_energy_and_motion": "H 93%; stretches O–H"}, {"frequency_cm-1": 3589, "symmetry": "E", "area_percent_of_strongest": 18, "kinetic_energy_and_motion": "H 93%; stretches O–H"}, {"frequency_cm-1": 3595, "symmetry": "A1", "area_percent_of_strongest": 47, "kinetic_energy_and_motion": "H 94%; stretches O–H"}, {"frequency_cm-1": 3597, "symmetry": "E", "area_percent_of_strongest": 24, "kinetic_energy_and_motion": "H 94%; stretches O–H"}, {"frequency_cm-1": 3613, "symmetry": "E", "area_percent_of_strongest": 18, "kinetic_energy_and_motion": "H 93%; stretches O–H"}], "optical_modes_by_where_symmetry_allows_them": {"Raman": "28A1", "infrared": "28A2", "Raman and infrared": "56E"}, "mean_electronic_permittivity": 2.68}, "structure": {"cell": {"a": 7.843, "c": 12.481}, "sites": [["Ca", "3a", 0.0017, 0, "2/3"], ["C", "6c", 0.2216, 0.7418, 0.782], ["O", "6c", 0.0154, 0.8167, 0.493], ["O", "6c", 0.0203, 0.3152, 0.6772], ["N", "6c", 0.1358, 0.7986, 0.7303], ["H", "6c", 0.0785, 0.423, 0.9622], ["H", "6c", 0.1002, 0.7917, 0.1552], ["H", "6c", 0.1159, 0.4331, 0.639], ["H", "6c", 0.1244, 0.7898, 0.4965], ["S", "6c", 0.3249, 0.66, 0.1915]], "relaxed_in": "r²SCAN+rVV10", "starting_structure": "a measured one from the Crystallography Open Database"}, "ground_state": {"method": "r²SCAN+rVV10", "program": "dft", "energy_above_hull_meV_per_atom": 120, "magnetic_order": "none"}, "notes_on_the_results": {"notes": ["The line at 3524 cm⁻¹ is 93% as strong as the strongest, so a small error could make them change places.", "For the three strongest lines, the sites with at least 15% of the kinetic energy are: S (34%) and N (21%) in the E line at 124 cm⁻¹; H3 (76%) in the A1 line at 3524 cm⁻¹; N (29%), O1 (26%) and O2 (17%) in the E line at 149 cm⁻¹. An element's sites are numbered in the structure's order.", "Polar modes are given at their transverse frequencies, with only the Raman area that is scattered within about 15 cm⁻¹ of those. Their longitudinal and oblique waves scatter at other frequencies, up to 3633 cm⁻¹, and are left out of the lines, the total and the shares."]}, "run_times": {"this_property": ["r²SCAN+rVV10 finite-difference Γ-point phonons with their ground state (57 atoms, 18 k-points): 13 min on 16 vCPUs (Intel Xeon).", "r²SCAN DFPT permittivity and Born charges with their ground state (57 atoms, 18 k-points, further k-points of its own for the field's response): 44 s on 16 vCPUs (Intel Xeon).", "r²SCAN DFPT Raman tensors and χ⁽²⁾ with their ground state (57 atoms, 2×2×2 k-mesh, 18-point k-mesh for the density and further k-points of its own for the field's response): 3.5 min on 16 vCPUs (Intel Xeon).", "Together these used 4.5 vCPU-hours."]}}